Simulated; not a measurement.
{"formula": "Sr2Ag4BiSb3", "space_group": "P-4m2", "property": "orbital make-up of the electronic states", "method": {"name": "r²SCAN+rVV10, with Löwdin's projections of the states", "program": "our DFT code", "known_error": "In our tests on 61 crystals, our DFT code and VASP agreed within 0.05 eV on a centre and 1 point on a share nine times in ten, but another choice of orbitals often changes a share by 10 to 60% of itself, and typically moves a centre by 0.1 eV, or by 0.3 for an early metal's d and 0.7 for a metal's p."}, "notes": ["Our DFT code projects the states on free atoms' orbitals, made orthogonal by Löwdin's method, and our own script averages over energy, so counts and shares are approximate.", "A shell's centre is the mean energy of the middle 80% of its filled states, over all its element's atoms, and its marks are the means around their 10% and 90% points. Its count includes its share of the bonds, so a formally empty shell has one too.", "Energies are from the Fermi level, and states are counted down to −12 eV, or −17 for Bi 6s, Bi 6p, Sb 5s and Sb 5p. A shell may have gaps between its marks, so its centre is a mean and needn't be a level. Weight in a distant band can pull a mark far out, and the centre too.", "Densities of states are of both spins, and are converged to about 5%, except beside narrow peaks and in dips. Those at the Fermi level are averaged over about 0.1 eV, so beside a steep edge they take in its tail.", "The rest of the states lies in shells that aren't named, such as most elements' outer s, or in no orbital, as between the atoms. Most metals' empty p shells aren't projected on, so their neighbours' counts and shares take in part of that weight.", "The empty d shell of Sr is projected on for the shares, and not for the counts.", "The d shell of Sr is wide enough to take in part of the neighbours' states, so its weight at the Fermi level can be too high.", "These states are calculated without spin–orbit coupling, which would split Bi 6p and Sb 5p."], "structure": {"cell": {"a": 4.669, "c": 12.035}, "sites": [["Sr", "2g", 0, 0.5, 0.2319], ["Ag", "1a", 0, 0, 0], ["Ag", "1b", 0.5, 0.5, 0], ["Ag", "2g", 0, 0.5, 0.6443], ["Bi", "1c", 0.5, 0.5, 0.5], ["Sb", "1d", 0, 0, 0.5], ["Sb", "2g", 0, 0.5, 0.8655]], "relaxed_in": "r²SCAN+rVV10", "starting_structure": "a calculated one from the Alexandria database"}, "values": {"filled_shells": {"Ag 4d": {"electrons_per_atom": 9.8, "centre_eV": -5.1, "lower_mark_eV": -5.8, "upper_mark_eV": -3.9}, "Bi 6s": {"electrons_per_atom": 1.9, "centre_eV": -11.17, "lower_mark_eV": -12.5, "upper_mark_eV": -4.6}, "Bi 6p": {"electrons_per_atom": 3.6, "centre_eV": -3.19, "lower_mark_eV": -6.9, "upper_mark_eV": -0.6}, "Sb 5s": {"electrons_per_atom": 1.8, "centre_eV": -9.53, "lower_mark_eV": -10.5, "upper_mark_eV": -4.3}, "Sb 5p": {"electrons_per_atom": 4.2, "centre_eV": -2.8, "lower_mark_eV": -5.7, "upper_mark_eV": -0.7}}, "states_at_the_fermi_level_per_eV_per_atom": 0.25, "mean_states_per_eV_per_atom_in_ranges_from_the_fermi_level": {"−1.5 to 0 eV": 0.4, "−0.3 to 0 eV": 0.29, "0 to 0.3 eV": 0.21, "0 to 1.5 eV": 0.16}, "shares_at_the_fermi_level_percent": {"Sb 5p": 45, "Bi 6p": 22, "Sr 4d": 11, "Ag 4d": 10, "Sb 5s": 4, "Bi 6s": 1, "the rest": 6}, "states_at_the_fermi_level_per_eV_per_atom_of_its_element": {"Sr 4d": 0.14, "Ag 4d": 0.063, "Bi 6s": 0.034, "Bi 6p": 0.55, "Sb 5s": 0.032, "Sb 5p": 0.37}}, "ground_state": {"method": "r²SCAN+rVV10", "program": "our DFT code", "energy_above_hull_meV_per_atom": 47, "magnetic_order": "none"}, "notes_on_the_results": {"notes": ["Within 1.5 eV of the Fermi level the density of states, per eV and atom and averaged over about 0.1 eV, is highest (0.59) at the lower end of that range. Within 1.5 eV of the Fermi level it is lowest (0.097) at +0.85 eV."]}, "run_times": {"this_property": ["Our DFT code, r²SCAN+rVV10 single point with density of states, 2 runs (10 atoms, 192 k-points, 1,176-point k-mesh for the density of states): 47 to 50 s each on 16 vCPUs (AMD EPYC).", "Of these, the runs added for the analysis of the shells (methods run: r²SCAN+rVV10) used 13 vCPU-minutes.", "Of these, the runs added for the analysis of the Fermi level (methods run: r²SCAN+rVV10) used 13 vCPU-minutes.", "A calculation may also rest on runs that weren't added for it."]}}